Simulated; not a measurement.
{"formula": "Sr4MnRe2O12", "space_group": "R-3m", "property": "relaxed structure and formation energy", "method": {"name": "r²SCAN+U (U = 1.7 eV on Mn)", "program": "dft", "known_error": "On oxides and halides with a U in our tests, it missed measured formation enthalpies by 0.03 eV per atom and volumes by 1% on average. Its competing phases and elements may have used any of our builds. Put on one zero, their energies agreed within 0.13 meV per atom in nine of ten, but about one magnetic run in fifty ended in another state."}, "notes": ["A learned potential took the relaxation's first steps, and DFT finished it. No distortion of lower symmetry was looked for, except any that an order of spins or orbitals brings, so the crystal may be unstable against one.", "The values with spin–orbit coupling rest on a further run, with no atom moved and the spins started along c. All the others leave it out.", "The hull is built from a list of measured and predicted phases of these elements, in the same method. Most of those were relaxed by a learned potential and then loosely by DFT, which in a few left the potential's cell as it was.", "The energies of the metals with a U, and of O₂, F₂ and Cl₂, each have a shift that is fitted to measured formation enthalpies.", "A label such as Sr1 counts that element's sites, in the structure's order.", "The formation energy is relative to fcc Sr (ferromagnetic in r²SCAN, unlike the real metal; the moments lower that metal by about 8 meV per Sr atom), Mn's fitted energy, hcp Re and O₂'s fitted energy.", "Our list of phases has no other structure of this formula, so none was compared.", "Its gap is called direct or indirect in the zone of the magnetic cell, which is twice as large as the crystal's primitive cell and folds its bands.", "In our tests on oxides, the gap in r²SCAN with a U missed measured ones by 0.5 eV on average, and was about as often too wide as too narrow.", "r²SCAN+U can choose the wrong magnetic order, or give one to a crystal that really has none."], "caution": "Some of these results are doubtful; see the notes after them.", "structure": {"cell": {"a": 5.582, "c": 26.933}, "sites": [["Sr", "6c", 0, 0, 0.1323], ["Sr", "6c", 0, 0, 0.2919], ["Mn", "3a", 0, 0, 0], ["Re", "6c", 0, 0, 0.4223], ["O", "18h", 0.1561, 0.8439, 0.6222], ["O", "18h", 0.1624, 0.8376, 0.4568]], "relaxed_in": "r²SCAN+U (U = 1.7 eV on Mn)", "before_relaxation": {"source": "a guess, made by putting other elements into a known structure and scaling its cell", "space_group": "R-3m", "cell": {"a": 5.544, "c": 26.772}, "sites": [["Sr", "6c", 0, 0, 0.1323], ["Sr", "6c", 0, 0, 0.291], ["Mn", "3a", 0, 0, 0], ["Re", "6c", 0, 0, 0.4208], ["O", "18h", 0.1614, 0.8386, 0.6237], ["O", "18h", 0.1647, 0.8353, 0.4571]]}}, "values": {"formation_energy_eV_per_atom": -2.628, "energy_above_hull_meV_per_atom": 0, "band_gap_eV": 0.77, "gap_is_direct": true, "least_direct_gap_eV": 0.77, "density_g_per_cm3": 6.65, "volume_Å3_per_atom": 12.75, "magnetic_order": "antiferromagnetic", "kind_of_order_is_decided_in_this_method": true, "net_moment_μB_per_formula_unit": 0.0, "formation_energy_with_spin_orbit_eV_per_atom": -2.621, "band_gap_with_spin_orbit_eV": 0.7, "dimensions_of_bonding": 3, "is_polar": false, "nearest_neighbours_Å": {"Re–O": 1.82, "Mn–O": 2.09, "Sr–O": 2.66}, "neighbours": {"Sr1": "12 O (3 at 2.66, 6 at 2.80 and 3 at 2.92 Å) [SrO₁₂ anticuboctahedron]", "Sr2": "12 O (6 at 2.76 and 6 at 2.79 Å) [SrO₁₂ cuboctahedron]", "Mn": "6 O at 2.09 Å [MnO₆ octahedron]", "Re": "6 O (3 at 1.82 and 3 at 1.93 Å) [ReO₆ octahedron, angles 85 to 96°]", "O1": "1 Re at 1.93 Å, 1 Mn at 2.09 Å (Re–O–Mn 177°) and 4 Sr (1 at 2.76, 2 at 2.79 and 1 at 2.92 Å)", "O2": "1 Re at 1.82 Å and 4 Sr (1 at 2.66, 1 at 2.76 and 2 at 2.80 Å)"}, "shortest_distances_of_other_pairs_Å": {"Sr–Mn": 3.41, "Sr–Re": 3.43, "Sr–Sr": 3.72}, "lowest_mixture_of_other_formulas": [{"formula": "Sr5Re2O12", "space_group": "R-3c", "share_of_atoms": 0.6, "formation_energy_eV_per_atom": -2.775, "structure_is_from": "the Materials Project"}, {"formula": "Sr2MnReO6", "space_group": "P2_1/c", "share_of_atoms": 0.21, "formation_energy_eV_per_atom": -2.587, "structure_is_from": "our own calculations"}, {"formula": "SrRe2O8", "space_group": "R-3", "share_of_atoms": 0.116, "formation_energy_eV_per_atom": -2.3, "structure_is_by_analogy": true}, {"formula": "Mn3O4", "space_group": "I4_1/amd", "share_of_atoms": 0.074, "formation_energy_eV_per_atom": -2.061}], "energy_above_that_mixture_meV_per_atom": 0}, "notes_on_the_results": {"notes": ["Through its 12 O, Sr1 shares faces with 7 Sr, 1 Mn and 3 Re, and corners with 9 Sr and 3 Re. Through its 12 O, Sr2 shares faces with 7 Sr, 3 Mn and 4 Re, and corners with 9 Sr. Through its 6 O, Mn shares faces with 8 Sr, and corners with 6 Re. Through its 6 O, Re shares faces with 7 Sr, and corners with 3 Sr and 3 Mn.", "A non-collinear magnetic order, of which none was calculated, is likely to be lower.", "Occupations of the d shells' natural orbitals, out of 1 for each spin, with U = 1.7 eV on Mn: Mn, majority 0.99 × 2, 0.98, 0.96 × 2 and minority 0.11 × 2, 0.05 × 2, 0.04."]}, "run_times": {"relaxation_and_ground_state": ["The learned potential PET-OMat, first guess at the structure, which DFT may not use (19 atoms): 7 s on 4 vCPUs (AMD EPYC).", "r²SCAN+U single point, 4 runs (19 atoms, spin-polarised): from 13 s (32 k-points) to 33 s (128 k-points, light settings) on 4 vCPUs, summing to 90 s.", "r²SCAN+U single point, 6 runs (spin-polarised): from 13 s (38 atoms, 49 k-points, light settings) to 42 s (38 atoms, 100 k-points) on 16 vCPUs (Intel Xeon), summing to 2.5 min.", "r²SCAN+U relaxation (19 atoms, 108 k-points, spin-polarised, 6 steps): 18 s on 16 vCPUs (Intel Xeon).", "r²SCAN+U single point with band energies, 4 runs (38 atoms, spin-polarised): from 36 s (24 k-points, bands at 12 k-points) to 3.2 min (100 k-points, bands at 98 k-points) on 16 vCPUs (Intel Xeon), summing to 7.1 min.", "r²SCAN+U+SOC single point with band energies (38 atoms, 24 k-points, bands at 12 k-points): 1.7 min on 16 vCPUs (Intel Xeon).", "Together these used 3.2 vCPU-hours."]}}